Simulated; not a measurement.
{"formula": "Sc3Zn3Ga", "space_group": "Imm2", "property": "plasma frequency and Fermi velocity", "method": {"name": "r²SCAN", "program": "The DFT code and BoltzTraP2 26.3.1", "known_error": "In our tests on 28 metals, its plasma frequencies missed the measured ones by 13% in the median and were mostly too high, most of all in the magnets Fe and FeSn, at 1.7 and 2.6 times the measured."}, "notes": ["BoltzTraP2 interpolated the bands from 405 irreducible k-points. The sums over the Fermi surface are at 300 K, without spin–orbit coupling. The plasma frequency is Drude's, unscreened. All electrons are taken to have one mean free path λ, which isn't calculated. Correlations that make electrons heavier are left out.", "These are the figures of the magnetic order that is given, and can change much with that order."], "caution": "The crystal's structure or ground state is in some doubt; see the notes after the results.", "values": {"plasma_frequency_eV": 3.52, "rms_fermi_velocity_1e5_m_per_s": 3.88, "resistivity_times_mean_free_path_1e-16_ohm_m2": 16.4, "lowest_plasma_frequency_eV": 1.38, "highest_plasma_frequency_eV": 5.14, "resistivity_times_mean_free_path_along_best_axis_1e-16_ohm_m2": 8.55, "resistivity_times_mean_free_path_along_worst_axis_1e-16_ohm_m2": 86.8}, "structure": {"cell": {"a": 3.306, "b": 4.252, "c": 18.278}, "sites": [["Sc", "2a", 0, 0, 0], ["Sc", "2a", 0, 0, 0.393], ["Sc", "2b", 0, 0.5, 0.1974], ["Zn", "2a", 0, 0, 0.554], ["Zn", "2a", 0, 0, 0.8385], ["Zn", "2b", 0, 0.5, 0.7655], ["Ga", "2b", 0, 0.5, 0.6303]], "relaxed_in": "r²SCAN", "starting_structure": "a calculated one from the Alexandria database"}, "ground_state": {"method": "r²SCAN", "program": "dft", "energy_above_hull_meV_per_atom": 58, "magnetic_order": "antiferromagnetic", "kind_of_order_is_decided_in_this_method": false}, "notes_on_the_results": {"notes": ["The plasma frequency is 5.14 eV along a, 2.99 along b and 1.38 along c, with a root mean square of 3.52.", "The resistivity times λ is 8.55 × 10⁻¹⁶ Ω m² along a, 18.5 along b and 86.8 along c, with a harmonic mean of 16.4.", "The remaining notes are on the crystal's structure and ground state.", "The magnetic order is undecided, since the lowest states are too close to rank with confidence. DFT often gives a metal weak moments that the real one lacks, so this one's may not be real."]}, "run_times": {"this_property": ["r²SCAN single point with band energies, 8 runs (14 atoms, 360 k-points, spin-polarised): from 4.0 min to 16 min (both of those: bands at 70 k-points) on 16 vCPUs, summing to 87 min.", "BoltzTraP2, band interpolation and Boltzmann transport, 3 runs (14 atoms, 22 bands): from 6 s (70 irreducible k-points) to 7 s (405 irreducible k-points) on 4 vCPUs (Intel Xeon), summing to 19 s.", "Together these used 23 vCPU-hours."]}}